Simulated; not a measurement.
{"formula": "Zn3Ga2Cr12S24", "space_group": "I-4m2", "property": "lattice thermal conductivity", "of": {"temperature_K": 300}, "method": {"name": "the phonons' Boltzmann equation with three-phonon, four-phonon and isotope scattering but none by spins, and wave-like tunnelling between branches, on forces from r²SCAN", "program": "The DFT code, phono3py 4.13 and FourPhonon 1.3, with our own scripts for the force constants", "known_error": "In our test of r²SCAN near 300 K on 44 crystals that are bonded in three dimensions, it lay typically 13% above single crystals' measured values and 50% above polycrystals', and one in ten was off by a factor of 2. None of those was a metal or a magnet, or held hydrogen."}, "notes": ["The conductivity is a mean over directions, for the perfect lattice as it is at 0 K, whether or not that survives to this temperature.", "The force constants were fitted to the forces in 36 randomly displaced supercells, with Born charges found by perturbation theory with PBEsol+U, on the crystal as relaxed in that, with a U of 2.8 eV on Cr.", "The forces are those of the ferrimagnetic state that was calculated, at 0 K. Heat that the spins carry is left out, and so is their scattering of phonons. That scattering would lower the lattice's part, above all where the spins are disordered. In our test at 300 K, MnF₂, MnO and MnTe, and NiO and Fe₂O₃ with a U, came out at 0.7 to 1.4 times their measured conductivities, but Cr₂O₃ at 3.4 times.", "The strongest bonds set the cubic forces' share, which says little of a loosely held atom.", "The carriers' medians are weighted by the heat that each mode carries, and that of the free path needn't be the product of the other two. These medians follow whichever modes still carry the heat, so more scattering can raise them.", "Branches are counted from the lowest at each wavevector.", "The phonons' mesh has 150 wavevectors, and a listed mode's share of the heat is that of all its equivalent wavevectors together. The modes nearest Γ also stand for the longer waves that the mesh misses, so their shares, and those of the lowest frequencies, depend on the mesh.", "Tunnelling between branches is in the conductivity, and is left out of the shares of the heat and of the medians.", "The crystal is taken as perfectly ordered, and any mixing of its elements on one kind of site, as in a solid solution, would usually lower the conductivity, and greatly if their masses differ widely.", "An element's sites are numbered in the order in which the structure lists them.", "The heat capacity and the diffusivity too are the vibrations' alone.", "Wavevectors q are in the reciprocal axes of the conventional cell.", "The remaining notes are on the crystal's structure and ground state.", "r²SCAN can choose the wrong magnetic order, or give one to a crystal that really has none."], "caution": "The crystal's structure or ground state is in some doubt; see the notes after the results.", "values": {"conductivity_W_per_m_K": 16, "conductivity_by_axis_W_per_m_K": {"a": 17, "b": 17, "c": 14}, "isotopically_pure_conductivity_W_per_m_K": 16, "conductivity_in_100_nm_grains_W_per_m_K": 5.8, "conductivity_by_axis_within_one_100_nm_grain_W_per_m_K": {"a": 6.6, "b": 6.6, "c": 4.1}, "frequency_below_which_heat_is_carried_in_100_nm_grains_cm-1": {"50%": 74, "90%": 158}, "percent_of_heat_by_the_lowest_three_branches_in_100_nm_grains": 49, "lattice_thermal_diffusivity_mm2_per_s": 8.1, "isochoric_heat_capacity_MJ_per_m3_K": 2.0, "heat_carriers": {"median_free_path_nm": 240, "median_speed_km_per_s": 3.3, "median_lifetime_ps": 52, "percent_of_heat_capacity_that_carries_half_the_heat": 0.52}, "frequency_below_which_heat_is_carried_cm-1": {"50%": 57, "90%": 96}, "percent_of_heat_by_frequency_cm-1": {"0 to 20": 8, "20 to 40": 25, "40 to 60": 21, "60 to 80": 26, "80 to 100": 11, "100 to 120": 3, "120 to 140": 1, "over 140": 5}, "percent_of_heat_by_branch": {"1": 22, "2": 31, "3": 18, "4": 6, "5": 9, "6": 3, "7 to 123": 10}, "modes_that_carry_the_most_heat": [{"branch": 2, "at": "q = (1/5, 0, 1/3)", "equivalent_wavevectors": 8, "frequency_cm-1": 34, "speed_km_per_s": 3.3, "lifetime_ps": 130, "percent_of_heat": 5.6}, {"branch": 3, "at": "q = (1/5, 0, 1/3)", "equivalent_wavevectors": 8, "frequency_cm-1": 63, "speed_km_per_s": 5.8, "lifetime_ps": 43, "percent_of_heat": 5.2}, {"branch": 2, "at": "q = (1/5, 0, 0)", "equivalent_wavevectors": 4, "frequency_cm-1": 34, "speed_km_per_s": 3.5, "lifetime_ps": 180, "percent_of_heat": 4.9}, {"branch": 3, "at": "q = (1/5, 0, 0)", "equivalent_wavevectors": 4, "frequency_cm-1": 58, "speed_km_per_s": 5.8, "lifetime_ps": 52, "percent_of_heat": 3.9}, {"branch": 1, "at": "q = (0, 0, 1/3)", "equivalent_wavevectors": 2, "frequency_cm-1": 13, "speed_km_per_s": 3.5, "lifetime_ps": 1100, "percent_of_heat": 3.9}, {"branch": 2, "at": "q = (0, 0, 1/3)", "equivalent_wavevectors": 2, "frequency_cm-1": 13, "speed_km_per_s": 3.5, "lifetime_ps": 1100, "percent_of_heat": 3.9}, {"branch": 5, "at": "q = (1/5, 0, 2/3)", "equivalent_wavevectors": 8, "frequency_cm-1": 74, "speed_km_per_s": 5.7, "lifetime_ps": 37, "percent_of_heat": 3.4}, {"branch": 2, "at": "q = (1/5, 1/5, 1/3)", "equivalent_wavevectors": 8, "frequency_cm-1": 50, "speed_km_per_s": 3.4, "lifetime_ps": 100, "percent_of_heat": 3.3}], "heat_capacity_weighted_anharmonic_linewidth_percent_of_frequency": 0.57, "cubic_forces_at_classical_thermal_displacements_percent_of_harmonic": 16, "four_phonon_percent_of_heat_carrying_phonons_scattering": 3, "tunnelling_percent_of_conductivity": 2}, "structure": {"cell": {"a": 7.064, "c": 29.914}, "sites": [["Zn", "2a", 0, 0, 0], ["Zn", "4f", 0, 0.5, 0.0826], ["Ga", "4e", 0, 0, 0.3305], ["Cr", "8i", 0.2376, 0, 0.7932], ["Cr", "8i", 0.2478, 0, 0.126], ["Cr", "8i", 0.2503, 0, 0.4579], ["S", "8i", 0.2302, 0, 0.5381], ["S", "8i", 0.2302, 0, 0.8728], ["S", "8i", 0.2313, 0, 0.2046], ["S", "8i", 0.2645, 0, 0.3766], ["S", "8i", 0.268, 0, 0.7117], ["S", "8i", 0.2698, 0, 0.0446]], "relaxed_in": "r²SCAN", "starting_structure": "a guess, made by putting other elements into another crystal's structure, and relaxing or resizing it with learned potentials"}, "ground_state": {"method": "r²SCAN", "program": "dft", "energy_above_hull_meV_per_atom": 0, "magnetic_order": "ferrimagnetic", "kind_of_order_is_decided_in_this_method": false}, "notes_on_the_results": {"notes": ["The conductivity would be 3% higher without four-phonon scattering, and unchanged in the relaxation-time approximation.", "Our own correction for the longest sound waves, which phono3py's mesh samples poorly, gives 9% of the conductivity.", "The grains' walls are taken to scatter every phonon. The conductivity in grains includes 0.33 W/(m K) of tunnelling, which was calculated again with the walls' scattering added to the modes' widths. The values by axis within one grain include tunnelling.", "By the fitted force constants, the lowest optical mode at Γ is 70 cm⁻¹, moving the atoms mostly perpendicular to c, with 38% of its kinetic energy on S (11% on S2), 33% on Cr (19% on Cr2), 18% on Zn (14% on Zn2) and 10% on Ga; and the lowest mode of the waves that double the cell, at the zone-boundary point q = (0, 0, 1), is 38 cm⁻¹, moving the atoms mostly perpendicular to c, with 42% of its kinetic energy on S (12% on S1 and 12% on S6), 34% on Cr (20% on Cr3 and 11% on Cr2) and 19% on Zn (12% on Zn2). Under 40 cm⁻¹ the fit can be off by tens of cm⁻¹, and can hide a weak instability. A mode can be low because its atoms are heavy, so these shares needn't show which atom is held most loosely.", "A separate calculation of its harmonic spectrum, by frozen waves, found no imaginary mode at its own wavevectors.", "The remaining notes are on the crystal's structure and ground state.", "The magnetic order is undecided, since the lowest states are too close to rank with confidence.", "The gap depends on the order: in r²SCAN and on the same k-points, another state, with opposed spins and no net moment, has a gap that is 0.44 eV wider.", "Without a U, the gap in r²SCAN of a compound with moments on an open d shell can be several times too narrow."]}, "run_times": {"this_property": ["Drawing of randomly displaced supercells: 3 s on 4 vCPUs (Intel Xeon).", "r²SCAN single point, 40 runs (spin-polarised): from 25 s (123 atoms, 2 k-points) to 9.8 min (205 atoms, 8 k-points) on 16 vCPUs, summing to 64 min.", "PBEsol+U single point (41 atoms, 25 k-points, spin-polarised): 29 s on 4 vCPUs (AMD EPYC).", "PBEsol+U single point, 2 runs (41 atoms, spin-polarised): 30 s (64 k-points) and 46 s (72 k-points) on 16 vCPUs (Intel Xeon).", "PBEsol+U relaxation (41 atoms, 25 k-points, spin-polarised, 5 steps): 41 s on 16 vCPUs (AMD EPYC).", "PBEsol+U single point with band energies, 2 runs (41 atoms, 64 k-points, spin-polarised): 58 s (bands at 50 k-points) and 64 s (bands at 13 k-points) on 16 vCPUs.", "PBEsol+U DFPT permittivity and Born charges with their ground state (41 atoms, 75 k-points, further k-points of its own for the field's response, spin-polarised): 6.4 min on 16 vCPUs (Intel Xeon).", "phono3py and FourPhonon, phonon Boltzmann transport with three-phonon scattering and randomly sampled four-phonon processes, after a fit of force constants to given forces (41 atoms, 150 three-phonon q-points): 9.2 min on 16 vCPUs (AMD EPYC).", "Together these used 22 vCPU-hours."]}}